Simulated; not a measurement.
{"formula": "Ba2Au4InSi3", "space_group": "P-4m2", "property": "Bader charges", "method": {"name": "r²SCAN, with Bader's analysis of the density", "program": "our DFT code", "known_error": "In our tests on over 100 crystals, our DFT code's and VASP's mean charges of an element differed by 0.01 e in the median, and by about 0.3 e at most, in perchlorates, where our DFT code's match a calculation with all the electrons."}, "notes": ["Sites are numbered by element in the order of the structure's list, and are given only where an element's atoms differ by 0.05 e or more.", "A Bader charge is not an oxidation state: in a salt it's usually smaller, and in an alloy it also counts how the atoms share the space.", "Our own script averages the atoms' charges, and gives any maximum of the density on a bond between two like atoms of a non-metal or metalloid to those atoms.", "Electrons between the atoms, as in an electride, count as an atom's unless the density has a maximum there.", "The values leave out spin–orbit coupling."], "values": {"mean_charges_e": {"Ba": 1.3, "Au": -0.93, "In": 0.48, "Si": 0.21}, "charges_of_unlike_sites_e": {"Au1": -0.79, "Au2": -0.79, "Au3": -1.07, "Si1": -0.01, "Si2": 0.32}, "mean_basin_volumes_Å3": {"Ba": 24.5, "Au": 25.3, "In": 20.2, "Si": 18.1}}, "structure": {"cell": {"a": 4.567, "c": 10.757}, "sites": [["Ba", "2g", 0, 0.5, 0.2419], ["Au", "1a", 0, 0, 0], ["Au", "1b", 0.5, 0.5, 0], ["Au", "2g", 0, 0.5, 0.6436], ["In", "1c", 0.5, 0.5, 0.5], ["Si", "1d", 0, 0, 0.5], ["Si", "2g", 0, 0.5, 0.8803]], "relaxed_in": "r²SCAN", "starting_structure": "a calculated one from the Alexandria database"}, "ground_state": {"method": "r²SCAN", "program": "our DFT code", "energy_above_hull_meV_per_atom": 61, "magnetic_order": "none"}, "run_times": {"this_property": ["Our DFT code, r²SCAN single point with Bader charges (10 atoms, 384 k-points): 42 s on 4 vCPUs (AMD EPYC)."]}}